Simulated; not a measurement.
{"material": "amorphous Zn₇₁Sn₂₉ oxide", "family": "amorphous oxide semiconductors", "design": {"base": "Zn", "second": "Sn", "second_percent": 29, "third": null, "third_percent": 0, "fourth": null, "fourth_percent": 0}, "nominal_atomic_percent": {"O": 56.33, "Sn": 12.66, "Zn": 31.0}, "method": "One cell of this glass, which learned potentials quenched from the melt and DFT then relaxed. One cell's values scatter about the glass's. Springs kept the hot anions from pairing. So fast a quench leaves more disorder than a real glass has, and the composition may really crystallise or unmix. VASP then calculated the cells in r²SCAN+rVV10 at one k-point, without spin. A cell counts as relaxed if no force is over 0.15 eV/Å. A learned potential proposes how the ions follow a strain or a field, and directions in which it slides are pinned. That can leave one cell's modulus a fifth too high. The moduli are Voigt's averages, an upper bound. Neighbours are counted within 1.32 times the cation's usual distance to its three nearest anions, and their means are over the cations. The mean bond length averages each kind of bond's median. The formation energy is from the elements' crystals and molecules, whose runs had their own cutoff and k-meshes, with no correction. The electrons' responses are plain r²SCAN's. The spectrum is of independent electrons on a finer mesh, with the empty bands raised by HSE06's shift. Tauc's line is fitted where α is 30,000 to 200,000 per cm, and no gap is given where it ends well below the cells' lowest transitions. The index is at 633 nm, from ε∞ in a finite field, with that spectrum's dispersion.", "check_against_measurements": {"summary": "Against measurements on dense films and bulk glasses of oxides and oxynitrides, this method's mean error, and its root-mean-square error in a change, were: density 1% low and 5% (45 cases); Young's modulus 18% low and 21% (29 cases); index 1% high and 3% (34 cases); dielectric constant κ 3% low and 37% (76 cases); Tauc gap 13% low and 23% (31 cases, and 1 with no value). Over amorphous materials of all sorts, they were 1% high and 2% for 50 bond lengths, and 1% high and 13% for 53 coordination numbers. No formation energy or thermal conductivity was compared.", "properties": {"density": {"bar": "met", "least_change_taken_as_resolved": "12%"}, "Young's modulus": {"bar": "missed, with an error in a change of 21% (23% among films), against a bar of 11% and 64% for predicting no change", "least_change_taken_as_resolved": "26%"}, "refractive index": {"bar": "missed, with an error in a change of 4.1% among films, against a bar of 3.5% and 19% for predicting no change", "least_change_taken_as_resolved": "7%"}, "dielectric constant κ": {"bar": "missed, with an error in a change of 37% (45% among films), against a bar of 15% and 90% for predicting no change", "least_change_taken_as_resolved": "57%"}, "mean bond length": {"bar": "missed, with an error in a change of 2.7% among films, against a bar of 2% and 22% for predicting no change", "least_change_taken_as_resolved": "4%"}, "mean coordination number": {"bar": "missed, with an error in a change of 13% (15% among films), against a bar of 10% and 69% for predicting no change", "least_change_taken_as_resolved": "17%"}}}, "atoms_in_the_cell": {"O": 58, "Sn": 13, "Zn": 32}, "density_g_per_cm3": 6.121, "youngs_modulus_gpa": 119.637, "mean_coordination": 4.822, "mean_bond_length_angstrom": 2.029, "formation_energy_ev_per_atom": -1.66, "bulk_modulus_gpa": 124.51, "shear_modulus_gpa": 44.645, "failures": [], "structure_from_the_learned_potential": {"cubic_cell_side_angstrom": 10.761, "positions_angstrom": {"O": [[8.171, 7.557, 10.758], [5.812, 1.477, 10.064], [3.054, 7.623, 1.337], [8.832, 7.921, 2.576], [1.44, 7.169, 3.577], [4.903, 7.239, 10.15], [7.721, 2.343, 4.485], [1.53, 6.818, 6.682], [6.774, 7.564, 4.685], [8.413, 2.131, 9.809], [3.012, 4.98, 2.311], [6.764, 9.611, 1.276], [10.043, 3.344, 3.537], [5.282, 3.911, 3.703], [9.5, 0.329, 1.61], [0.517, 9.856, 7.512], [2.719, 2.48, 1.487], [10.686, 1.508, 8.566], [10.369, 8.925, 4.751], [3.956, 9.868, 0.044], [2.25, 8.342, 9.376], [9.567, 6.019, 5.493], [7.64, 2.716, 1.57], [5.522, 10.454, 5.638], [6.504, 3.388, 8.467], [5.672, 6.501, 2.032], [7.925, 5.125, 3.121], [8.249, 8.74, 6.592], [10.64, 2.893, 0.692], [3.065, 2.339, 8.866], [7.887, 0.69, 7.379], [0.036, 8.454, 0.741], [6.938, 5.073, 5.714], [1.955, 10.081, 2.245], [3.554, 10.578, 7.918], [4.53, 2.219, 6.499], [10.539, 6.367, 8.686], [8.115, 4.889, 0.182], [5.075, 4.165, 0.227], [9.334, 3.582, 6.669], [9.035, 10.232, 9.833], [4.061, 4.983, 7.475], [2.61, 9.664, 5.25], [5.184, 1.096, 2.414], [4.706, 8.051, 7.168], [2.518, 4.903, 10.488], [7.854, 10.483, 4.049], [4.62, 9.097, 3.271], [7.366, 6.243, 8.29], [10.605, 1.158, 4.983], [2.94, 1.59, 4.123], [1.223, 0.186, 10.389], [4.214, 6.505, 4.801], [2.135, 4.043, 5.068], [10.672, 5.377, 1.51], [6.196, 9.451, 8.936], [1.908, 1.551, 6.626], [1.134, 4.026, 7.726]], "Sn": [[4.008, 5.889, 0.761], [1.927, 9.166, 0.487], [4.172, 8.891, 8.988], [5.936, 5.745, 3.989], [8.471, 8.64, 4.461], [3.636, 0.538, 5.76], [1.772, 0.638, 8.5], [10.108, 1.193, 10.555], [9.257, 3.986, 1.72], [8.622, 4.169, 4.853], [6.837, 3.286, 10.524], [2.89, 3.463, 6.92], [8.851, 9.251, 0.925]], "Zn": [[1.444, 4.101, 1.313], [9.374, 10.15, 7.724], [1.128, 2.499, 4.318], [0.85, 8.006, 8.09], [1.225, 5.258, 9.266], [7.975, 6.718, 6.537], [2.642, 8.722, 3.424], [7.296, 0.323, 9.342], [6.425, 9.306, 7.017], [2.571, 5.679, 4.041], [10.72, 2.229, 6.745], [9.292, 1.126, 3.473], [0.096, 7.147, 2.179], [6.696, 7.596, 9.513], [8.934, 6.085, 9.633], [3.442, 6.625, 6.692], [5.42, 0.243, 0.679], [0.762, 10.267, 5.483], [6.389, 2.534, 3.018], [0.433, 7.272, 5.182], [4.992, 1.933, 8.363], [5.981, 4.99, 7.543], [10.721, 5.311, 6.925], [8.231, 2.602, 7.904], [3.129, 0.77, 2.322], [6.126, 10.307, 3.166], [7.606, 6.518, 1.586], [4.997, 8.423, 1.453], [3.62, 3.246, 3.119], [7.141, 0.902, 5.603], [4.843, 8.422, 5.073], [3.465, 3.046, 10.585]]}}, "structure_relaxed_by_dft": {"cubic_cell_side_angstrom": 10.738, "positions_angstrom": {"O": [[8.153, 7.548, 10.732], [5.801, 1.476, 10.046], [3.034, 7.603, 1.344], [8.807, 7.904, 2.571], [1.424, 7.125, 3.567], [4.899, 7.24, 10.148], [7.718, 2.346, 4.481], [1.527, 6.796, 6.674], [6.747, 7.559, 4.683], [8.406, 2.14, 9.793], [3.014, 4.951, 2.312], [6.757, 9.617, 1.273], [10.037, 3.352, 3.534], [5.268, 3.906, 3.722], [9.481, 0.329, 1.603], [0.521, 9.849, 7.492], [2.698, 2.452, 1.463], [10.684, 1.533, 8.557], [10.349, 8.897, 4.738], [3.936, 9.858, 0.049], [2.248, 8.314, 9.347], [9.551, 6.004, 5.48], [7.628, 2.696, 1.574], [5.512, 10.44, 5.616], [6.49, 3.384, 8.453], [5.659, 6.483, 2.034], [7.91, 5.115, 3.115], [8.236, 8.718, 6.587], [10.623, 2.882, 0.706], [3.07, 2.325, 8.842], [7.883, 0.696, 7.37], [0.027, 8.427, 0.722], [6.927, 5.065, 5.707], [1.914, 10.033, 2.252], [3.552, 10.553, 7.894], [4.521, 2.221, 6.471], [10.508, 6.37, 8.658], [8.092, 4.88, 0.187], [5.07, 4.155, 0.248], [9.334, 3.565, 6.65], [9.022, 10.209, 9.802], [4.054, 4.968, 7.458], [2.629, 9.618, 5.235], [5.155, 1.107, 2.434], [4.706, 8.032, 7.155], [2.532, 4.913, 10.468], [7.838, 10.465, 4.052], [4.612, 9.077, 3.238], [7.354, 6.224, 8.283], [10.575, 1.137, 4.953], [2.915, 1.589, 4.104], [1.221, 0.176, 10.368], [4.198, 6.5, 4.785], [2.106, 4.034, 5.079], [10.644, 5.372, 1.49], [6.181, 9.44, 8.914], [1.899, 1.536, 6.604], [1.151, 4.034, 7.756]], "Sn": [[4.007, 5.882, 0.776], [1.913, 9.134, 0.482], [4.164, 8.878, 8.97], [5.924, 5.743, 3.989], [8.45, 8.62, 4.452], [3.626, 0.542, 5.735], [1.779, 0.642, 8.488], [10.094, 1.194, 10.528], [9.236, 3.98, 1.715], [8.61, 4.17, 4.846], [6.823, 3.28, 10.505], [2.872, 3.453, 6.916], [8.832, 9.235, 0.921]], "Zn": [[1.441, 4.102, 1.305], [9.344, 10.09, 7.712], [1.108, 2.508, 4.288], [0.839, 8.002, 8.057], [1.258, 5.315, 9.237], [7.964, 6.702, 6.538], [2.643, 8.656, 3.393], [7.282, 0.326, 9.327], [6.409, 9.283, 6.991], [2.557, 5.642, 4.04], [10.657, 2.147, 6.706], [9.254, 1.13, 3.449], [0.075, 7.134, 2.178], [6.69, 7.59, 9.483], [8.928, 6.075, 9.627], [3.434, 6.608, 6.672], [5.386, 0.269, 0.694], [0.774, 10.231, 5.454], [6.375, 2.536, 3.021], [0.434, 7.245, 5.176], [4.998, 1.922, 8.33], [5.969, 4.983, 7.525], [10.694, 5.26, 6.914], [8.22, 2.617, 7.896], [3.084, 0.745, 2.314], [6.109, 10.295, 3.177], [7.583, 6.502, 1.569], [5.005, 8.417, 1.42], [3.639, 3.208, 3.077], [7.132, 0.912, 5.602], [4.797, 8.422, 5.058], [3.461, 3.048, 10.552]]}}, "run_times": ["melt and quench on the learned potential PET-MAD-S 1.6 (with VASP's single points, to correct its pressure), 6 runs (101 to 103 atoms): 2,387 to 4,926 s each on 16 vCPUs (AMD EPYC, Intel Xeon).", "r²SCAN+rVV10 relaxation in VASP, 6 runs (101 to 103 atoms): 610 to 1,756 s each on 16 vCPUs (AMD EPYC, Intel Xeon).", "r²SCAN response to a field in VASP, 4 runs (101 to 103 atoms): 2,208 to 4,253 s each on 16 vCPUs (AMD EPYC).", "r²SCAN+rVV10 force constants in VASP, 4 runs (101 to 103 atoms): 1,520 to 2,725 s each on 16 vCPUs (AMD EPYC).", "r²SCAN+rVV10 elastic constants in VASP, 6 runs (101 to 103 atoms): 2,498 to 8,448 s each on 16 vCPUs (AMD EPYC, Intel Xeon).", "HSE06 levels in VASP, 4 runs (101 to 103 atoms): 300 to 486 s each on 16 vCPUs (AMD EPYC, Intel Xeon).", "r²SCAN optical spectrum in VASP, 4 runs (101 to 103 atoms): 1,270 to 2,355 s each on 16 vCPUs (AMD EPYC, Intel Xeon)."]}